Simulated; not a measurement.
{"formula": "Mg5CrS6", "space_group": "C2/m", "property": "magnetic ground state among collinear orders", "method": {"name": "r²SCAN", "program": "dft", "known_error": "On insulators without a U in our tests, it told rightly whether a magnet has a net moment or is an antiferromagnet in 124 of 135, missed measured ordered moments by 0.4 μB on average, and gave an order to 9 of 22 that really have none. Its competing phases and elements may have used one too. Put on one zero, their energies agreed within 0.13 meV per atom in nine of ten, but about one magnetic run in fifty ended in another state."}, "notes": ["The moments are spins alone, and a site's is that within a sphere whose radius is about 0.4 of its atom's shortest bond.", "r²SCAN puts the magnetic metals Cr, Fe and Co too low in energy beside many of their compounds, so this crystal's energy above the hull may be too high."], "caution": "Some of these results are doubtful; see the notes after them.", "values": {"magnetic_order": "antiferromagnetic", "kind_of_order_is_decided_in_this_method": true, "net_moment_μB_per_formula_unit": 0.0, "site_moments_μB": {"Cr": [3.44, -3.44]}, "list_of_orders": [{"order": "the ground state's order (spins opposed in half of the Cr–Cr pairs at 6.32 Å and all at 6.37 Å)", "energy_meV_per_magnetic_atom": -4.0}, {"order": "spins opposed in half of the Cr–Cr pairs at 6.32 Å and half at 6.37 Å", "energy_meV_per_magnetic_atom": -3.8}, {"order": "spins opposed in half of the Cr–Cr pairs at 6.32 Å and none at 6.37 Å", "energy_meV_per_magnetic_atom": -3.0}, {"order": "spins opposed in none of the Cr–Cr pairs at 6.32 Å and all at 6.37 Å", "energy_meV_per_magnetic_atom": -1.0}, {"order": "parallel spins", "energy_meV_per_magnetic_atom": 0}, {"order": "spins opposed in all of the Cr–Cr pairs at 6.32 Å and half at 6.37 Å", "energy_meV_per_magnetic_atom": 0.5}]}, "structure": {"cell": {"a": 6.326, "b": 11.064, "c": 6.323, "beta": 108.52}, "sites": [["Mg", "2a", 0, 0, 0], ["Mg", "4g", 0, 0.333, 0], ["Mg", "4h", 0, 0.1685, 0.5], ["Cr", "2d", 0, 0.5, 0.5], ["S", "4i", 0.2589, 0, 0.7412], ["S", "8j", 0.2544, 0.3337, 0.7524]], "relaxed_in": "r²SCAN", "starting_structure": "a calculated one from the Alexandria database"}, "ground_state": {"method": "r²SCAN", "program": "dft", "energy_above_hull_meV_per_atom": 34}, "notes_on_the_results": {"notes": ["By their coarse meshes of k-points, the list's energies can be several meV off.", "Spins are opposed in half of the Cr–Cr pairs at 6.32 Å and in all at 6.37 Å. With its spins parallel, the net moment is 4.00 μB per formula unit, which counts the spin outside the spheres too.", "This is the lowest state found from six collinear starts. The list's distances and energies, per Cr, are from rougher runs with fewer k-points, on the structure relaxed from parallel spins. With the full k-points, and relaxed only where that promised a gain, this state lies 4.0 meV per Cr below parallel spins. Relaxing this order promised next to no gain, so its structure is the one to which the parallel start relaxed. In the list, the state at 0 is a metal.", "Without a U, the gap in r²SCAN of a compound with moments on an open d shell can be several times too narrow."]}}